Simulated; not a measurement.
{"formula": "PtAg2Zn", "space_group": "P4/mmm", "property": "relaxed structure and formation energy", "method": {"name": "r²SCAN", "program": "our DFT code", "known_error": "On alloys and other crystals with few anions or none in our tests, it missed measured formation enthalpies by 0.05 eV per atom and volumes by 1.5% on average. Its competing phases and elements may have used any of our builds. Put on one zero, their energies agreed within 0.13 meV per atom in nine of ten, but about one magnetic run in fifty ended in another state."}, "notes": ["A learned potential took the relaxation's first steps, and DFT finished it. No distortion of lower symmetry was looked for, except any that an order of spins or orbitals brings, so the crystal may be unstable against one.", "The values with spin–orbit coupling rest on a further run, with no atom moved. All the others leave it out. In our tests on six compounds, our DFT code and VASP differed by 0.01 eV per atom on average in the coupling's effect on the formation energy.", "The hull is built from a list of measured and predicted phases of these elements, in the same method. Most of those were relaxed by a learned potential and then loosely by DFT, which in a few left the potential's cell as it was.", "In our tests the cohesive energies of 22 transition metals missed by 0.4 eV per atom on average, and a compound carries its elements' errors in proportion.", "The states at the Fermi level are averaged over about 0.1 eV.", "The formation energy is relative to fcc Pt, fcc Ag and hcp Zn.", "Our list of phases has no other structure of this formula, so none was compared."], "structure": {"cell": {"a": 3.885, "c": 4.156}, "sites": [["Pt", "1a", 0, 0, 0], ["Ag", "2e", 0, 0.5, 0.5], ["Zn", "1c", 0.5, 0.5, 0]], "relaxed_in": "r²SCAN", "before_relaxation": {"source": "a calculated one from the Alexandria database", "space_group": "P4/mmm", "cell": {"a": 3.938, "c": 4.179}, "sites": [["Pt", "1a", 0, 0, 0], ["Ag", "2e", 0, 0.5, 0.5], ["Zn", "1c", 0.5, 0.5, 0]]}}, "values": {"formation_energy_eV_per_atom": -0.192, "energy_above_hull_meV_per_atom": 124, "cohesive_energy_eV_per_atom": 3.41, "band_gap_eV": 0.0, "states_at_fermi_level_per_eV_per_atom": 0.23, "unenhanced_sommerfeld_coefficient_mJ_per_K2_per_mol_of_atoms": 0.54, "density_g_per_cm3": 12.61, "volume_Å3_per_atom": 15.68, "magnetic_order": "none", "formation_energy_with_spin_orbit_eV_per_atom": -0.174, "band_gap_with_spin_orbit_eV": 0.0, "states_at_fermi_level_with_spin_orbit_per_eV_per_atom": 0.24, "dimensions_of_bonding": 3, "is_polar": false, "nearest_neighbours_Å": {"Ag–Ag": 2.75, "Pt–Zn": 2.75}, "neighbours": {"Pt": "4 Zn at 2.75 Å and 8 Ag at 2.84 Å [cuboctahedron]", "Ag": "4 Ag at 2.75 Å, 4 Pt at 2.84 Å and 4 Zn at 2.84 Å [cuboctahedron]", "Zn": "4 Pt at 2.75 Å and 8 Ag at 2.84 Å [cuboctahedron]"}, "shortest_distances_of_other_pairs_Å": {"Pt–Pt": 3.88, "Zn–Zn": 3.88}, "lowest_mixture_of_other_formulas": [{"formula": "PtZn", "space_group": "P4/mmm", "share_of_atoms": 0.5, "formation_energy_eV_per_atom": -0.632, "structure_is_from": "the Materials Project"}, {"formula": "Ag", "share_of_atoms": 0.5}], "energy_above_that_mixture_meV_per_atom": 124}, "notes_on_the_results": {"notes": ["No lower state came from starting with parallel spins."]}, "run_times": {"relaxation_and_ground_state": ["The learned potential PET-MAD, first guess at the structure, which DFT may not use (4 atoms): 13 s on 4 vCPUs (AMD EPYC).", "Our DFT code, r²SCAN single point, 4 runs (4 atoms): from 5 s to 12 s (both of those: 490 k-points, spin-polarised, light settings) on 4 vCPUs (Intel Xeon), summing to 29 s.", "Our DFT code, r²SCAN relaxation (4 atoms, 588 k-points, 4 steps): 10 s on 4 vCPUs (Intel Xeon).", "Our DFT code, r²SCAN relaxation (4 atoms, 3,168 k-points, 5 steps): 14 s on 16 vCPUs (Intel Xeon).", "Our DFT code, r²SCAN single point with band energies (4 atoms, 686 k-points, bands at 307 k-points): 12 s on 4 vCPUs (Intel Xeon).", "Our DFT code, r²SCAN single point with density of states (4 atoms, 2,662 k-points): 18 s on 4 vCPUs (Intel Xeon).", "Our DFT code, r²SCAN+SOC single point with density of states (4 atoms, 2,662 k-points): 24 s on 16 vCPUs (Intel Xeon).", "Together these used 16 vCPU-minutes."]}}